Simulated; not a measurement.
{"formula": "RbMnICl2", "space_group": "P2_1/m", "property": "refractive index and optical absorption", "method": {"name": "r²SCAN+U+rVV10 by independent particles, moved to HSE06's gap, without excitons, local fields, phonons or spin–orbit coupling", "program": "dft", "known_error": "We have no test on magnets, and in our tests on 54 other crystals with direct gaps over 1.2 eV, it missed the refractive index measured below the gap by 3% on average."}, "notes": ["In a magnet one shift for all transitions is crude, and those within an ion's own shell, which colour many such crystals, are missing. If p, d or f levels of I form a band edge, spin–orbit coupling mixes them, which can shrink the spread between polarisations.", "Spin–orbit coupling, which is left out, narrows the band gap by an estimated 0.21 eV, and may move the onsets by as much.", "The onsets share the error of HSE06's gap. We have no test on such salts of divalent manganese, and in our tests on ten ionic halides without moments, to which it gave 4 to 6 eV, HSE06 was 1.1 to 2.6 eV narrower than the measured band gap.", "The remaining notes are on the crystal's structure and ground state.", "In our tests on five chlorides and bromides, the gap in r²SCAN with a U was up to 1.5 eV too narrow.", "With spin–orbit coupling a gap in r²SCAN+U+rVV10 is usually too narrow, so it needn't be nearer the real one than the gap without.", "r²SCAN+U+rVV10 can choose the wrong magnetic order, or give one to a crystal that really has none."], "caution": "The crystal's structure or ground state is in some doubt; see the notes after the results.", "structure": {"cell": {"a": 8.569, "b": 5.311, "c": 7.451, "beta": 93.36}, "sites": [["Rb", "2e", 0.1645, 0.25, 0.2742], ["Mn", "2e", 0.4489, 0.25, 0.813], ["I", "2e", 0.131, 0.25, 0.7684], ["Cl", "2e", 0.5321, 0.25, 0.1337], ["Cl", "2e", 0.6443, 0.25, 0.6094]], "relaxed_in": "r²SCAN+U+rVV10 (U = 1.7 eV on Mn)", "starting_structure": "a calculated one from the Alexandria database"}, "values": {"refractive_index_at_long_wavelengths": 1.74, "electronic_permittivity": 3.02, "refractive_index_at_589_nm": 1.77, "refractive_index_at_589_nm_by_polarisation": {"nearly perpendicular to the ab plane": 1.75, "at 4° from b": 1.76, "along a": 1.81}, "birefringence_at_long_wavelengths": 0.055, "birefringence_at_589_nm": 0.063, "abbe_number": 31, "onset_of_direct_absorption_at_1_per_μm_eV": 5.18, "onset_above_band_gap_eV": 0.04, "onset_of_direct_absorption_at_10_per_μm_eV": 5.38, "direct_absorption_at_589_nm_per_μm": 0, "efficiency_of_an_ideal_solar_cell_0.5_μm_thick_by_direct_absorption_percent": 0.0}, "ground_state": {"method": "r²SCAN+U+rVV10", "program": "dft", "energy_above_hull_meV_per_atom": 64, "magnetic_order": "antiferromagnetic"}, "notes_on_the_results": {"notes": ["Every transition is moved up by 0.67 eV, which makes the least direct gap 5.14 eV, as in HSE06. That is also its band gap.", "The transition across r²SCAN+U+rVV10's least direct gap is allowed: its Kane energy 2|p|²/m is 1.12 eV, as a mean over polarisations. Another strong transition lies only 0.09 eV higher, and isn't counted.", "Some polarisation reaches 1 per μm at 5.16 eV, and at 5.24 eV all of them do, a spread of 0.09 eV. The first polarisation lies at 27° from c and the last at 40° from a, 71° apart.", "Up to 12 eV, the mean ε₂, smoothed by 0.1 eV, has a peak of 4.1 at 9.2 eV.", "The remaining notes are on the crystal's structure and ground state.", "The crystal's relaxation moved far from the starting structure."]}, "run_times": {"this_property": ["HSE06 single point with band energies (20 atoms, 2×2×2 k-mesh, bands at 1 k-point, spin-polarised): 30 s on 32 vCPUs (Intel Xeon).", "r²SCAN+U+rVV10 single point with independent-particle optics (20 atoms, 4×4×4 k-mesh, 246 bands, k·p interpolation between the k-points, spin-polarised): 5.4 min on 16 vCPUs (Intel Xeon).", "r²SCAN+U+rVV10 single point with independent-particle optics (20 atoms, 4×4×4 k-mesh, 1 k-point for the optics, 75 empty bands, spin-polarised): 4.1 min on 16 vCPUs (Intel Xeon).", "Together these used 2.8 vCPU-hours."]}}